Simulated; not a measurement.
{"formula": "CrVWO6", "space_group": "P-31c", "property": "relaxed structure and formation energy", "method": {"name": "r²SCAN+U (U = 1 eV on Cr, 1 eV on V and 3 eV on W)", "program": "dft", "known_error": "On oxides and halides with a U in our tests, it missed measured formation enthalpies by 0.03 eV per atom and volumes by 1% on average. Its competing phases and elements may have used one too. Put on one zero, their energies agreed within 0.13 meV per atom in nine of ten, but about one magnetic run in fifty ended in another state."}, "notes": ["A learned potential took the relaxation's first steps, and DFT finished it. No distortion of lower symmetry was looked for, except any that an order of spins or orbitals brings, so the crystal may be unstable against one.", "The values with spin–orbit coupling rest on a further run, with no atom moved and the spins started along c. All the others leave it out.", "The hull is built from a list of measured and predicted phases of these elements, in the same method. Most of those were relaxed by a learned potential and then loosely by DFT, which in a few left the potential's cell as it was.", "The energies of the metals with a U, and of O₂, F₂ and Cl₂, each have a shift that is fitted to measured formation enthalpies.", "The formation energy is relative to Cr's fitted energy, V's fitted energy, W's fitted energy and O₂'s fitted energy.", "Our list of phases has no other structure of this formula, so none was compared.", "The formation energy isn't corrected for spin–orbit coupling.", "In our tests on oxides, the gap in r²SCAN with a U missed measured ones by 0.5 eV on average, and was about as often too wide as too narrow.", "r²SCAN+U can choose the wrong magnetic order, or give one to a crystal that really has none."], "caution": "Some of these results are doubtful; see the notes after them.", "values": {"formation_energy_eV_per_atom": -2.302, "energy_above_hull_meV_per_atom": 66, "band_gap_eV": 0.81, "gap_is_direct": false, "least_direct_gap_eV": 0.86, "density_g_per_cm3": 6.74, "volume_Å3_per_atom": 10.47, "magnetic_order": "ferromagnetic", "kind_of_order_is_decided_in_this_method": true, "net_moment_μB_per_formula_unit": 5.0, "band_gap_with_spin_orbit_eV": 0.79, "dimensions_of_bonding": 3, "is_polar": false, "nearest_neighbours_Å": {"W–O": 1.92, "Cr–O": 1.98, "V–O": 2.04}, "neighbours": {"Cr": "6 O at 1.98 Å [CrO₆ octahedron, angles 84 to 94°]", "V": "6 O at 2.04 Å [VO₆ octahedron]", "W": "6 O at 1.92 Å [WO₆ octahedron]", "O": "1 W at 1.92 Å, 1 Cr at 1.98 Å and 1 V at 2.04 Å"}, "shortest_distances_of_other_pairs_Å": {"Cr–W": 2.87, "Cr–V": 3.62, "V–W": 3.62}, "lowest_mixture_of_other_formulas": [{"formula": "Cr2WO6", "space_group": "P4_2/mnm", "share_of_atoms": 0.5, "formation_energy_eV_per_atom": -2.315, "structure_is_from": "the Materials Project"}, {"formula": "V2WO6", "space_group": "P4_2/mnm", "share_of_atoms": 0.5, "formation_energy_eV_per_atom": -2.421, "structure_is_from": "the Materials Project"}], "energy_above_that_mixture_meV_per_atom": 66}, "structure": {"cell": {"a": 4.963, "c": 8.836}, "sites": [["Cr", "2c", "1/3", "2/3", 0.25], ["V", "2b", 0, 0, 0], ["W", "2d", "2/3", "1/3", 0.25], ["O", "12i", 0.0104, 0.3435, 0.6306]], "relaxed_in": "r²SCAN+U (U = 1 eV on Cr, 1 eV on V and 3 eV on W)", "before_relaxation": {"source": "a calculated one from the Alexandria database", "space_group": "P-31c", "cell": {"a": 5.059, "c": 8.99}, "sites": [["Cr", "2c", "1/3", "2/3", 0.25], ["V", "2b", 0, 0, 0], ["W", "2d", "2/3", "1/3", 0.25], ["O", "12i", 0.0107, 0.3442, 0.6308]]}}, "notes_on_the_results": {"notes": ["Through its 6 O, Cr shares edges with 3 W, and corners with 6 V. Through its 6 O, V shares corners with 6 Cr and 6 W. Through its 6 O, W shares edges with 3 Cr, and corners with 6 V.", "Occupations of the d shells' natural orbitals, out of 1 for each spin, with U = 1 eV on Cr and 1 eV on V and 3 eV on W: Cr, majority 0.97 × 3, 0.32 × 2 and minority 0.24 × 2, 0.09 × 3; V, majority 0.97 × 2, 0.24 × 2, 0.15 and minority 0.19 × 2, 0.09, 0.06 × 2; W, majority 0.40 × 2, 0.36, 0.35 × 2 and minority 0.40 × 2, 0.31 × 3.", "The electrons with a U may settle in several states, and this is the lowest that a search found in this cell.", "The band gap is indirect, from M to Γ. Both edges of the gap belong to the majority spin. The least direct gap within one spin lies at M."]}, "run_times": {"relaxation_and_ground_state": ["The learned potential PET-OMat, first guess at the structure, which DFT may not use (18 atoms): 10 s on 4 vCPUs (AMD EPYC).", "r²SCAN+U single point, 9 runs (18 atoms): from 10 s (48 k-points, spin-polarised, light settings) to 28 s (144 k-points, spin-polarised, light settings) on 4 vCPUs (AMD EPYC), summing to 2.4 min.", "r²SCAN+U single point, 10 runs (spin-polarised): from 8 s (18 atoms, 320 k-points) to 1.8 min (72 atoms, 80 k-points) on 16 vCPUs, summing to 7.6 min.", "r²SCAN+U search for the lowest filling of the orbitals, 2 runs (18 atoms, 18 k-points, spin-polarised, light settings): 8 to 77 s each on 4 vCPUs (AMD EPYC).", "r²SCAN+U relaxation, 3 runs (spin-polarised): from 19 s (18 atoms, 144 k-points, 7 steps) to 6.3 min (72 atoms, 36 k-points, 12 steps) on 16 vCPUs (AMD EPYC), summing to 7.7 min.", "r²SCAN+U single point with band energies, 2 runs (18 atoms, 320 k-points, spin-polarised): 16 s (bands at 21 k-points) and 21 s (bands at 72 k-points) on 16 vCPUs (AMD EPYC).", "r²SCAN+U single point with band energies (18 atoms, 75 k-points, bands at 13 k-points, spin-polarised): 18 s on 4 vCPUs (AMD EPYC).", "r²SCAN+U+SOC single point with band energies (18 atoms, 75 k-points, bands at 13 k-points): 51 s on 16 vCPUs (AMD EPYC).", "Together these used 4.7 vCPU-hours."]}}